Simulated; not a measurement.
{"formula": "NbVCAs", "space_group": "P6_3mc", "property": "electric field gradients and quadrupole couplings", "method": {"name": "r²SCAN", "program": "dft", "known_error": "In our tests on 74 crystals, 83 quadrupole couplings of various elements lay typically 10% from the measured ones, and within 25% four times in five, though small ones can be far off."}, "notes": ["The gradients are for atoms at rest. Vzz is the tensor's principal value of largest size. A coupling is the size of eQVzz/h, for the isotope's tabulated quadrupole moment Q (Stone, IAEA, INDC(NDS)-0833, 2021)."], "caution": "Some of these results are doubtful; see the notes after them.", "values": {"sites": {"Nb": {"Vzz_1e21_V_per_m2": 2.42, "asymmetry": 0.0, "isotope": "93Nb", "quadrupole_coupling_size_MHz": 18.7, "highest_NQR_line_MHz": 3.12}, "V": {"Vzz_1e21_V_per_m2": 0.77, "asymmetry": 0.0, "isotope": "51V", "quadrupole_coupling_size_MHz": 0.966, "highest_NQR_line_MHz": 0.207}, "C": {"Vzz_1e21_V_per_m2": 0.36, "asymmetry": 0.0}, "As": {"Vzz_1e21_V_per_m2": -6.68, "asymmetry": 0.0, "Vzz_axis": "along c", "isotope": "75As", "quadrupole_coupling_size_MHz": 50.2, "highest_NQR_line_MHz": 25.1}}}, "structure": {"cell": {"a": 3.237, "c": 11.537}, "sites": [["Nb", "2b", "1/3", "2/3", 0], ["V", "2b", "1/3", "2/3", 0.3139], ["C", "2a", 0, 0, 0.3977], ["As", "2b", "1/3", "2/3", 0.6646]], "relaxed_in": "r²SCAN", "starting_structure": "a calculated one from the Open Quantum Materials Database"}, "ground_state": {"method": "r²SCAN", "program": "dft", "energy_above_hull_meV_per_atom": 44, "magnetic_order": "none"}, "notes_on_the_results": {"notes": ["By Löwdin's projections, As's p orbital along the axis of Vzz holds 1.30 electrons, and the two across it 1.19 each on average. These counts move charge from anions to cations, so they compare only between sites with like neighbours, and to about 0.03 electron. In our tests an imbalance of under 0.2 electron followed the gradient poorly.", "At Nb, V and C, a coarser mesh of k-points may change the gradient by up to a quarter, or by 0.04 × 10²¹ V/m² where it is small."]}, "run_times": {"this_property": ["r²SCAN single point with electric field gradients (8 atoms, 4,375 k-points): 21 s on 16 vCPUs (AMD EPYC).", "r²SCAN single point with electric field gradients (8 atoms, 2,400 k-points): 35 s on 4 vCPUs (AMD EPYC).", "r²SCAN single point (8 atoms, 1,125 k-points): 36 s on 4 vCPUs (AMD EPYC).", "Together these used 10 vCPU-minutes."]}}